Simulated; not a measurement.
{"material": "amorphous SiO₂/largely crystalline HfO₂ with an oxide layer of 50% B and 50% Dy", "family": "dipole layers between amorphous silica and largely crystalline hafnia", "design": {"dopant": "B", "codopant": "Dy", "share": 50}, "added_cations_1e14_per_cm2": {"B": 3.63, "Dy": 3.63}, "method": "Learned potentials made this structure. NEP89 quenched the two films, and PET-MAD relaxed them, and then, with every mass set to 25 u, melted the middle of the stack at 5000 K, held it at 3200 K for 4.5 ps, cooled it to 1400 K in 9 ps and then to 100 K, and relaxed it. r²SCAN in our DFT code at 500 eV (PAW, Γ point, dipole correction) then relaxed it for up to 12 steps, towards 0.12 eV/Å. Atoms tagged 0 stayed where the potentials put them, and those tagged 2 moved as one body. The undoped stacks' and crystalline oxides' values were calculated beforehand in our DFT code, with the same PAW files. A threshold shift is the vacuum step of a blank, which is the same stack with a layer of HfO₂, less this stack's. The learned potential is poor for open 4f shells, so it melted Y in place of Dy, and only the DFT relaxation tells the two apart. There Dy is trivalent, with its 4f electrons held in the core, so their levels are left out of the gap.", "check_against_measurements": "This method missed its check: for six elements, differences between mean shifts were 0.32 V off, where 0.25 was allowed and predicting no change gives 0.44. That supports a large change's direction, and not its size. The other quantities are unchecked. No measured shift was compared for B. Measured with Dy alone, in other stacks: about −0.25 V from a 1 nm cap, of which an unknown share reached the interface (Van Elshocht et al., Journal of Vacuum Science and Technology B 27, 209, 2009).", "limits": "There is no silicon channel, gate metal or fixed charge, and the layer was put at the interface by hand. The potentials have no explicit long-range electrostatics. PET-MAD's energies favour large dipoles more than r²SCAN's do, so it probably exaggerates differences between layers. The slab's free faces can set its gap. The melt's height is fixed by an assumed volume for each oxide, which the added thickness mostly repeats.", "note": "This is one small glass. Its step scatters from glass to glass by 0.6 to 1.2 V, depending on the layer, so only the mean of many is a prediction. A state's shares are as our DFT code divides it among the atoms, and another division would give other shares.", "caution": "Some of these results are doubtful; see the notes after them.", "zero_of_the_shifts": "The blank only adds HfO₂ to HfO₂, which should shift nothing, yet its vacuum step lies 0.26 ± 0.05 V from that of the stack with no layer, for an unknown cause. So the zero of these shifts is unsure by about that much, and those from the blank were mostly more negative than the measured ones.", "threshold_shift_of_all_cells_V": {"mean": -0.361, "standard_error": 0.077, "cells": 128, "mean_from_the_stack_with_no_layer": -0.097}, "r2SCAN": {"vacuum_step_hafnia_less_silica_eV": -1.268, "slab_gap_eV": 4.16, "highest_filled_state_shares": {"O": 0.95, "Si": 0.0, "Hf": 0.04, "B": 0.0, "Dy": 0.0}, "lowest_empty_state_shares": {"O": 0.4, "Si": 0.0, "Hf": 0.59, "B": 0.0, "Dy": 0.0}, "threshold_shift_V": 0.123, "largest_force_left_eV_per_angstrom": 0.101, "dopants": {"B": {"effective_coordination_number": 3.19, "oxygen_bond_angstrom": 1.4, "share_of_its_oxygens_on_Si": 0.38, "share_of_its_oxygens_on_Hf": 0.31}, "Dy": {"effective_coordination_number": 4.95, "oxygen_bond_angstrom": 2.243, "share_of_its_oxygens_on_Si": 0.38, "share_of_its_oxygens_on_Hf": 0.44}}, "Si_O_Si_bridges": 41, "oxygens_on_one_Si": 14, "O_O_bonds": 0}, "structure_from_the_learned_potentials": {"cell_angstrom": [10.5, 10.5, 29.0], "elements": "O O O O O O O O O Si O O Si Si O Si Si Si O O O O O O O Si O O O O O Si O O O O O O O O O O Si Si Si O Si O O O Si O O O Si Si O O Si Si Si O Si O Si Si O O Si O Si Si O Hf O O Hf Hf Hf O O Hf Hf O O O O Hf O O O O Hf Hf Hf Hf Hf O O O O Hf Hf O O O Hf O Hf O O O Hf Hf O O Hf O O Hf O Hf O O O Hf Hf O O O O O O Hf O O O O O O O O O O O B O Dy Dy B O B B O O O O O O Dy O Dy O O", "tags": "01101110110101000101001000100111001000011100110111111101000100000100111121112212122111121122111111222112222212221121222222121221111122122212111111111111111111111111", "positions_angstrom": [[2.528, 2.356, 7.92], [2.236, 7.879, 11.236], [9.418, 0.338, 10.671], [9.384, 2.866, 5.648], [2.925, 3.628, 11.829], [0.29, 4.156, 11.88], [9.453, 0.632, 17.629], [5.701, 1.542, 8.306], [5.04, 2.287, 10.955], [2.364, 8.542, 9.744], [9.777, 0.232, 5.917], [9.704, 8.204, 10.444], [1.121, 2.605, 8.694], [2.353, 0.95, 13.514], [4.651, 5.591, 5.378], [5.046, 5.304, 8.532], [5.757, 1.38, 6.693], [10.106, 9.649, 9.828], [10.267, 6.33, 7.733], [8.564, 1.718, 12.661], [6.161, 8.542, 8.035], [0.676, 4.146, 8.538], [5.879, 8.378, 13.154], [8.3, 8.687, 6.366], [2.06, 7.514, 8.518], [2.782, 2.344, 6.302], [2.238, 9.961, 12.913], [6.246, 7.569, 5.592], [6.214, 5.723, 7.5], [5.037, 0.634, 15.211], [1.248, 9.743, 9.721], [9.477, 5.053, 11.573], [2.756, 3.814, 5.614], [6.211, 10.37, 6.218], [7.481, 2.122, 10.162], [10.495, 1.789, 7.853], [9.468, 9.701, 8.372], [2.093, 6.323, 6.209], [4.251, 1.66, 6.08], [3.916, 9.028, 9.525], [1.244, 2.271, 10.258], [6.303, 8.242, 10.579], [6.706, 8.83, 6.538], [8.045, 3.649, 6.234], [1.707, 8.465, 12.657], [5.166, 3.613, 13.39], [3.29, 5.213, 6.196], [8.257, 8.355, 12.411], [3.777, 1.448, 12.976], [4.767, 6.602, 9.427], [4.276, 2.803, 12.284], [5.688, 4.042, 9.304], [6.911, 0.014, 11.627], [8.216, 4.576, 12.476], [1.117, 7.121, 7.247], [8.104, 1.094, 11.278], [1.428, 1.684, 5.653], [7.371, 4.934, 5.406], [9.78, 4.975, 8.499], [1.419, 3.017, 11.689], [6.162, 5.963, 5.895], [6.855, 2.518, 6.257], [9.676, 9.382, 6.801], [8.59, 4.231, 7.674], [10.389, 1.69, 6.221], [5.284, 8.144, 9.34], [3.717, 4.89, 7.726], [0.492, 8.458, 6.556], [6.79, 8.947, 11.926], [9.213, 5.176, 9.993], [5.972, 2.479, 9.641], [5.959, 8.508, 17.885], [3.614, 9.086, 23.622], [1.895, 7.834, 15.927], [0.14, 5.473, 19.876], [9.144, 5.158, 14.96], [1.866, 2.686, 23.192], [1.866, 7.935, 23.19], [0.209, 4.173, 18.087], [7.117, 6.645, 23.558], [3.606, 8.98, 15.897], [3.615, 5.271, 22.092], [5.366, 7.934, 23.19], [10.274, 7.994, 19.268], [0.537, 6.234, 16.017], [9.241, 2.937, 16.973], [10.456, 2.784, 19.503], [0.119, 0.021, 22.091], [6.27, 8.035, 16.37], [2.024, 0.275, 17.998], [0.113, 3.836, 23.616], [5.364, 9.401, 21.802], [1.988, 1.697, 19.482], [3.534, 3.768, 17.637], [5.372, 6.272, 19.504], [0.451, 9.583, 18.179], [5.42, 1.114, 19.333], [4.65, 7.775, 18.502], [0.116, 6.647, 23.558], [3.617, 1.396, 23.564], [1.866, 4.15, 21.8], [5.752, 9.358, 14.948], [3.54, 0.45, 16.453], [8.868, 9.405, 21.798], [1.868, 1.423, 21.61], [8.869, 6.676, 21.604], [8.866, 2.684, 23.185], [0.116, 9.088, 23.616], [8.81, 1.452, 19.507], [7.113, 3.834, 23.611], [5.362, 1.422, 21.604], [7.117, 1.395, 23.555], [8.772, 6.679, 19.454], [1.774, 6.674, 19.434], [5.366, 6.673, 21.607], [2.204, 0.985, 15.1], [5.364, 2.684, 23.185], [8.865, 4.153, 21.797], [8.871, 1.425, 21.602], [0.115, 5.27, 22.09], [1.868, 6.672, 21.607], [7.116, 0.018, 22.089], [0.497, 9.199, 16.119], [3.616, 3.837, 23.618], [7.179, 5.398, 19.988], [7.115, 5.27, 22.09], [3.616, 0.019, 22.096], [0.094, 0.2, 19.921], [9.238, 7.469, 14.947], [6.621, 3.749, 15.266], [3.521, 5.798, 20.04], [4.475, 1.89, 17.636], [1.868, 9.399, 21.798], [8.867, 7.937, 23.186], [5.252, 4.903, 18.033], [3.615, 6.645, 23.562], [0.116, 1.395, 23.562], [5.363, 4.151, 21.796], [1.926, 8.064, 18.008], [7.116, 9.086, 23.615], [7.216, 0.22, 20.011], [1.995, 5.278, 18.011], [3.404, 3.059, 19.562], [0.072, 8.732, 12.602], [2.023, 7.564, 13.933], [5.278, 3.664, 14.81], [3.641, 0.388, 20.016], [9.526, 9.722, 14.448], [7.818, 6.453, 13.673], [9.489, 1.604, 16.616], [7.544, 9.976, 14.776], [9.6, 7.951, 11.814], [9.86, 6.289, 15.351], [1.682, 2.833, 17.559], [1.196, 1.917, 12.865], [9.632, 1.333, 15.315], [9.685, 6.546, 12.202], [8.951, 5.388, 17.926], [5.651, 10.1, 17.945], [7.216, 4.096, 17.484], [7.128, 7.786, 18.848], [8.57, 3.078, 14.248], [7.134, 2.468, 18.888], [4.23, 3.759, 15.655]]}, "structure_after_r2SCAN": {"cell_angstrom": [10.5, 10.5, 29.0], "elements": "O O O O O O O O O Si O O Si Si O Si Si Si O O O O O O O Si O O O O O Si O O O O O O O O O O Si Si Si O Si O O O Si O O O Si Si O O Si Si Si O Si O Si Si O O Si O Si Si O Hf O O Hf Hf Hf O O Hf Hf O O O O Hf O O O O Hf Hf Hf Hf Hf O O O O Hf Hf O O O Hf O Hf O O O Hf Hf O O Hf O O Hf O Hf O O O Hf Hf O O O O O O Hf O O O O O O O O O O O B O Dy Dy B O B B O O O O O O Dy O Dy O O", "tags": "01101110110101000101001000100111001000011100110111111101000100000100111121112212122111121122111111222112222212221121222222121221111122122212111111111111111111111111", "positions_angstrom": [[2.528, 2.356, 7.92], [2.292, 7.862, 11.217], [9.414, 0.294, 10.682], [9.384, 2.866, 5.648], [2.906, 3.583, 11.854], [0.264, 4.079, 11.929], [9.534, 0.606, 17.559], [5.701, 1.542, 8.306], [5.024, 2.272, 10.926], [2.383, 8.544, 9.734], [9.777, 0.232, 5.917], [9.78, 8.166, 10.413], [1.121, 2.605, 8.694], [2.391, 0.89, 13.508], [4.651, 5.591, 5.378], [5.046, 5.304, 8.532], [5.757, 1.38, 6.693], [10.13, 9.635, 9.82], [10.267, 6.33, 7.733], [8.553, 1.756, 12.616], [6.161, 8.542, 8.035], [0.676, 4.146, 8.538], [5.978, 8.273, 13.13], [8.3, 8.687, 6.366], [2.06, 7.514, 8.518], [2.782, 2.344, 6.302], [2.309, 9.871, 12.985], [6.246, 7.569, 5.592], [6.214, 5.723, 7.5], [5.099, 0.565, 15.14], [1.271, 9.751, 9.715], [9.491, 5.024, 11.58], [2.756, 3.814, 5.614], [6.211, 10.37, 6.218], [7.479, 2.092, 10.14], [10.495, 1.789, 7.853], [9.468, 9.701, 8.372], [2.093, 6.323, 6.209], [4.251, 1.66, 6.08], [3.932, 9.036, 9.508], [1.232, 2.255, 10.252], [6.338, 8.236, 10.555], [6.706, 8.83, 6.538], [8.045, 3.649, 6.234], [1.768, 8.392, 12.66], [5.19, 3.557, 13.359], [3.29, 5.213, 6.196], [8.332, 8.349, 12.357], [3.794, 1.395, 12.935], [4.771, 6.604, 9.428], [4.276, 2.764, 12.267], [5.696, 4.042, 9.301], [6.921, -0.011, 11.648], [8.216, 4.6, 12.484], [1.117, 7.121, 7.247], [8.102, 1.075, 11.264], [1.428, 1.684, 5.653], [7.371, 4.934, 5.406], [9.78, 4.975, 8.499], [1.409, 2.952, 11.704], [6.162, 5.963, 5.895], [6.855, 2.518, 6.257], [9.676, 9.382, 6.801], [8.59, 4.231, 7.674], [10.389, 1.69, 6.221], [5.294, 8.143, 9.338], [3.717, 4.89, 7.726], [0.492, 8.458, 6.556], [6.849, 8.913, 11.903], [9.226, 5.146, 10.001], [5.972, 2.477, 9.632], [6.018, 8.486, 17.856], [3.702, 9.065, 23.558], [1.964, 7.746, 15.902], [0.241, 5.459, 19.808], [9.089, 5.165, 14.992], [1.954, 2.664, 23.128], [1.954, 7.913, 23.125], [0.296, 4.158, 18.027], [7.205, 6.624, 23.494], [3.663, 8.918, 15.847], [3.703, 5.249, 22.027], [5.454, 7.912, 23.126], [10.33, 7.979, 19.188], [0.547, 6.176, 16.007], [9.343, 2.915, 16.895], [10.519, 2.775, 19.444], [0.207, -0.0, 22.027], [6.307, 7.974, 16.347], [2.106, 0.242, 17.945], [0.201, 3.815, 23.551], [5.452, 9.38, 21.738], [2.084, 1.662, 19.422], [3.638, 3.739, 17.592], [5.454, 6.238, 19.446], [0.531, 9.561, 18.11], [5.485, 1.124, 19.269], [4.712, 7.762, 18.491], [0.204, 6.626, 23.494], [3.705, 1.375, 23.5], [1.954, 4.129, 21.736], [5.805, 9.289, 14.911], [3.623, 0.392, 16.405], [8.956, 9.384, 21.734], [1.956, 1.402, 21.546], [8.957, 6.654, 21.54], [8.954, 2.662, 23.121], [0.204, 9.067, 23.552], [8.89, 1.43, 19.444], [7.201, 3.813, 23.547], [5.45, 1.401, 21.54], [7.205, 1.374, 23.491], [8.852, 6.658, 19.394], [1.88, 6.64, 19.371], [5.454, 6.652, 21.542], [2.27, 0.981, 15.096], [5.452, 2.663, 23.121], [8.953, 4.132, 21.733], [8.959, 1.404, 21.538], [0.203, 5.248, 22.026], [1.956, 6.651, 21.542], [7.204, -0.003, 22.025], [0.59, 9.146, 16.053], [3.704, 3.816, 23.554], [7.264, 5.372, 19.923], [7.203, 5.249, 22.026], [3.704, -0.002, 22.031], [0.184, 0.181, 19.856], [9.297, 7.459, 14.913], [6.651, 3.649, 15.234], [3.61, 5.732, 19.977], [4.566, 1.855, 17.539], [1.956, 9.377, 21.734], [8.955, 7.916, 23.122], [5.34, 4.887, 17.964], [3.703, 6.624, 23.498], [0.204, 1.374, 23.498], [5.451, 4.13, 21.731], [2.0, 8.045, 17.963], [7.204, 9.065, 23.551], [7.293, 0.213, 19.945], [2.104, 5.27, 17.93], [3.577, 2.968, 19.51], [0.142, 8.689, 12.576], [2.075, 7.442, 13.902], [5.316, 3.61, 14.771], [3.73, 0.339, 19.948], [9.614, 9.689, 14.413], [7.848, 6.49, 13.638], [9.562, 1.574, 16.546], [7.612, 9.853, 14.745], [9.67, 7.92, 11.785], [9.864, 6.266, 15.352], [1.783, 2.808, 17.56], [1.206, 1.805, 12.836], [9.671, 1.296, 15.241], [9.736, 6.518, 12.19], [9.032, 5.357, 17.886], [5.717, 10.076, 17.886], [7.305, 4.08, 17.424], [7.197, 7.759, 18.799], [8.604, 3.079, 14.233], [7.228, 2.457, 18.82], [4.266, 3.759, 15.606]]}, "notes_on_the_results": {"known_limit": "Where our DFT code holds a lanthanide's 4f shell in the core, it uses pslibrary's PAW files with an added f projector. That projector was set by agreement with VASP, so a repeat in VASP isn't wholly independent. "}, "run_times": ["melt and quench of 2 cells with the learned potential PET-MAD, 64 runs (164 atoms): 2,063 to 5,415 s each on 4 vCPUs (AMD EPYC, Intel Xeon).", "r²SCAN relaxation in our DFT code, 128 runs (164 atoms): 121 to 945 s each on 16 vCPUs (AMD EPYC, Intel Xeon).", "HSE06 single point in our DFT code, 4 runs (164 atoms): 488 to 1,310 s each on 16 vCPUs (AMD EPYC, Intel Xeon)."]}